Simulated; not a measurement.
{"material": "amorphous Ge₃₂Se₄₃S₂₅", "nominal_atomic_percent": {"Ge": 32.0, "S": 25.0, "Se": 43.0}, "how_its_cells_were_made": "A learned potential (a NEP) cooled 6 melts of about 100 atoms (starting temperature 1200 K) at 0.7 K/ps, under 0.3 GPa, and another, PET-MAD, annealed them. VASP, in r²SCAN+rVV10 without spin, then relaxed each glass's atoms and volume at 0 K. The melts were cooled under a load, which was chosen to bring six trial glasses near their measured densities. So fast a quench leaves more disorder than a real glass has, and the composition may really crystallise or unmix.", "cell": "Number 3 of 6. One cell's values scatter about the glass's.", "atoms_in_the_cell": {"Ge": 32, "S": 25, "Se": 43}, "structure": {"method": "A learned potential's quench, last relaxed in r²SCAN+rVV10 by our DFT code.", "cubic_cell_side_angstrom": 14.629, "positions_angstrom": {"Ge": [[5.26, 9.27, 1.11], [9.33, 13.51, 7.55], [4.77, 12.8, 1.78], [5.21, 12.19, 9.41], [13.67, 9.35, 4.17], [2.41, 4.62, 13.73], [10.3, 8.61, 3.59], [6.28, 9.41, 9.32], [10.41, 1.71, 14.54], [4.95, 14.48, 13.07], [13.86, 9.09, 9.75], [2.85, 3.35, 4.89], [14.61, 12.38, 3.16], [7.59, 6.69, 9.14], [11.22, 1.77, 7.75], [0.51, 6.0, 8.89], [12.72, 3.52, 0.6], [5.64, 5.65, 0.38], [11.05, 10.72, 8.88], [7.09, 2.77, 13.5], [0.82, 7.99, 6.82], [6.92, 7.92, 3.04], [12.04, 10.98, 1.31], [7.74, 14.4, 0.62], [0.74, 5.09, 2.19], [11.71, 13.9, 9.99], [11.86, 11.28, 12.21], [2.84, 1.81, 7.9], [1.75, 3.36, 10.99], [2.75, 14.49, 4.54], [12.49, 6.95, 1.42], [9.25, 4.52, 8.13]], "S": [[1.07, 8.57, 4.69], [11.97, 8.2, 5.04], [10.99, 10.42, 14.09], [6.25, 14.16, 8.98], [8.24, 8.72, 8.52], [3.17, 12.9, 9.98], [13.5, 5.89, 3.12], [1.29, 11.01, 2.21], [0.04, 7.25, 10.68], [11.89, 8.68, 8.75], [1.17, 2.85, 13.1], [13.37, 11.42, 4.78], [9.49, 13.98, 9.72], [7.34, 5.36, 7.36], [7.05, 5.01, 13.39], [12.63, 1.2, 9.39], [2.45, 1.41, 10.09], [9.95, 14.28, 0.68], [12.51, 1.85, 13.75], [13.79, 6.54, 7.19], [4.38, 11.12, 0.33], [9.28, 5.62, 10.09], [7.48, 9.19, 1.29], [9.27, 2.39, 8.66], [5.24, 10.66, 7.78]], "Se": [[5.26, 2.0, 12.14], [6.19, 10.9, 11.14], [12.79, 12.3, 8.67], [4.75, 7.65, 14.06], [14.53, 3.86, 9.6], [10.19, 6.98, 1.89], [13.99, 10.34, 11.77], [4.72, 8.75, 3.36], [3.5, 14.41, 6.83], [7.02, 13.12, 2.45], [0.63, 10.01, 8.07], [10.65, 3.18, 1.75], [6.8, 5.61, 2.47], [10.57, 4.93, 6.23], [7.09, 13.46, 13.19], [12.16, 13.64, 12.29], [9.51, 11.18, 7.14], [4.93, 3.88, 5.91], [3.75, 14.54, 0.53], [0.39, 14.46, 4.23], [12.41, 3.59, 6.8], [7.08, 14.08, 6.96], [13.79, 9.18, 1.67], [9.96, 10.69, 10.99], [9.2, 2.25, 12.57], [3.16, 5.2, 11.54], [4.55, 3.41, 8.17], [10.86, 0.05, 6.17], [0.14, 2.88, 1.68], [3.46, 1.73, 3.26], [10.29, 10.87, 2.9], [13.05, 13.07, 1.42], [5.52, 7.28, 10.09], [2.41, 5.4, 3.85], [2.53, 6.62, 7.77], [8.35, 8.27, 4.9], [12.57, 5.61, 14.08], [1.37, 6.4, 0.29], [3.26, 13.05, 12.18], [3.84, 12.47, 3.95], [4.06, 3.88, 0.62], [1.2, 2.77, 6.47], [7.02, 1.99, 1.1]]}}, "density": {"method": "The volume that VASP's r²SCAN+rVV10 gave after the learned potential's quench.", "known_error": "It was about 4% under the measured density in 32 chalcogenide glasses and films.", "g_per_cm3": 3.46}, "thermal_conductivity": {"method": "Calculated by the harmonic theory of Allen and Feldman, in r²SCAN+rVV10 without spin, by our plane-wave PAW DFT code. That relaxed the cell's atoms again at its volume, to 0.003 eV/Å, and found its force constants by perturbation theory, at 300 eV and Γ. They were interpolated to 4×4×4 wavevectors, with the long-ranged forces of the Born charges. A mode's diffusivity sums its couplings to the others by the heat flux, and we gave that sum's delta function a Gaussian's standard deviation of 0.5 meV, which is four spacings of the lower half of the modes. The modes have Bose–Einstein statistics, and the structure is frozen at every temperature. Anharmonicity, the long free paths of sound waves, any electrons' heat and a film's interfaces are left out.", "known_error": "It usually reads low, and it failed its check on changes. For about 35 chalcogenide glasses and films at room temperature, it gave a median of about 0.75 of the measured value, and 0.6 to 1.15 for eight in ten. Most bulk selenides read about 0.7, as did Ge₂Sb₂Te₅, the best-measured film, while one laboratory's films and two Te-rich glasses mostly read high. It followed the changes among bulk Ge–Ga–Se glasses, but among like tellurides it did worse than assuming none. Other temperatures are unchecked, and many such glasses soften or crystallise below 600 K.", "at_300_k_w_per_m_k": 0.141, "along_x_y_and_z_at_300_k_w_per_m_k": [0.123, 0.189, 0.111], "by_temperature_w_per_m_k": {"100 K": 0.121, "150 K": 0.132, "200 K": 0.137, "250 K": 0.139, "300 K": 0.141, "400 K": 0.143, "500 K": 0.143, "600 K": 0.144}}, "dielectric_response": {"method": "Perturbation theory in r²SCAN+rVV10 by our DFT code, on one shifted k-point, with the ions' part from the harmonic modes at Γ. One soft mode can dominate that part in a cell.", "known_error": "These weren't checked against measurements, and defect levels in a quenched cell's gap can inflate them. In 99 chalcogenide cells the electronic constant was a median 6% above that of a method in VASP, and the static one 9%.", "electronic_dielectric_constant": 4.98, "static_dielectric_constant": 7.16, "mean_born_charges_e": {"Ge": 2.37, "S": -1.32, "Se": -0.99}}, "run_times": ["r²SCAN+rVV10 relaxation, perturbation theory with a field and Allen–Feldman sums in our DFT code (100 atoms): 903 s on 16 vCPUs (AMD EPYC)."]}